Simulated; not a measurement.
{"formula": "Ni2CuAl", "space_group": "Fm-3m", "property": "magnetocrystalline anisotropy and orbital moments", "method": {"name": "r²SCAN with spin–orbit coupling, by second variation with a local stand-in for r²SCAN's exchange–correlation kernel in the spins' response", "program": "dft", "known_error": "We haven't tested its orbital moments against measurements."}, "notes": ["Orbital moments are means over a site's atoms, within atomic spheres, in second variation, and positive where parallel to the atom's spin.", "The finest k-mesh has 1,024 points, with 39 empty bands and a smearing of 0.1 eV."], "caution": "The crystal's structure or ground state is in some doubt; see the notes after the results.", "values": {"anisotropy_constant_MJ_per_m3": null, "spin_magnetisation_T": 0.1, "orbital_moments_μB": {"spins along a": {"Ni": 0.014}}}, "structure": {"cell": {"a": 5.647}, "sites": [["Ni", "8c", 0.25, 0.25, 0.25], ["Cu", "4a", 0, 0, 0], ["Al", "4b", 0.5, 0.5, 0.5]], "relaxed_in": "r²SCAN", "starting_structure": "a calculated one from the Alexandria database"}, "ground_state": {"method": "r²SCAN", "program": "dft", "energy_above_hull_meV_per_atom": 24, "magnetic_order": "ferromagnetic", "kind_of_order_is_decided_in_this_method": false}, "notes_on_the_results": {"notes": ["Spin–orbit coupling is added to the collinear state by second variation. In r²SCAN the spin moments within atomic spheres are Ni 0.21 μB.", "The crystal and its order are cubic, so to second order in the coupling no direction is favoured. The fourth-order constant that is left isn't calculated. In a metal it is usually some hundredths of a MJ/m³, but can be much more where an atom has a large orbital moment.", "The remaining notes are on the crystal's structure and ground state.", "The crystal lies 24 meV per atom above another structure of this formula, one built by analogy with a form of Pt₂CuAl, in space group P4/mmm.", "The magnetic order is undecided, since the lowest states are too close to rank with confidence. DFT often gives a metal weak moments that the real one lacks, so this one's may not be real."]}, "run_times": {"this_property": ["r²SCAN single point with force-theorem magnetic anisotropy (4 atoms, 1,024 k-points, spin-polarised): 23 s on 4 vCPUs (Intel Xeon)."]}}